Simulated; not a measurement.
{"formula": "Ag3Pd3IrO8", "space_group": "C2/m", "property": "relaxed structure and formation energy", "method": {"name": "r²SCAN", "program": "Our DFT code, and our DFT code for spin–orbit coupling, in r²SCAN's locally collinear form", "known_error": "On oxides and halides in our tests, it missed measured formation enthalpies by 0.07 eV per atom and volumes by 1% on average. Its competing phases and elements may have used any of our builds. Put on one zero, their energies agreed within 0.13 meV per atom in nine of ten, but about one magnetic run in fifty ended in another state."}, "notes": ["A learned potential took the relaxation's first steps, and DFT finished it. No distortion of lower symmetry was looked for, except any that an order of spins or orbitals brings, so the crystal may be unstable against one.", "The hull is built from a list of measured and predicted phases of these elements, in the same method. Most of those were relaxed by a learned potential and then loosely by DFT, which in a few left the potential's cell as it was.", "In our tests the cohesive energies of 22 transition metals missed by 0.4 eV per atom on average, and a compound carries its elements' errors in proportion.", "The states at the Fermi level are averaged over about 0.1 eV.", "A label such as Ag1 counts that element's sites, in the structure's order.", "The formation energy is relative to fcc Ag, fcc Pd (ferromagnetic in r²SCAN, unlike the real metal; the moments lower that metal by about 10 meV per Pd atom), fcc Ir and O₂ molecules.", "Our list of phases has no other structure of this formula, so none was compared.", "Without a U, r²SCAN can turn an insulating oxide or halide with moments into a metal.", "The magnetic orders were compared without spin–orbit coupling, which is strong on Ir, and can change which is lowest.", "r²SCAN can give a metal moments that are too large, or that the real one lacks, and can choose the wrong order."], "caution": "Some of these results are doubtful; see the notes after them.", "values": {"formation_energy_eV_per_atom": -0.464, "energy_above_hull_meV_per_atom": 76, "cohesive_energy_eV_per_atom": 3.85, "band_gap_eV": 0.0, "states_at_fermi_level_per_eV_per_atom": 0.21, "unenhanced_sommerfeld_coefficient_mJ_per_K2_per_mol_of_atoms": 0.49, "density_g_per_cm3": 7.77, "volume_Å3_per_atom": 13.73, "magnetic_order": "antiferromagnetic", "kind_of_order_is_decided_in_this_method": true, "net_moment_μB_per_formula_unit": 0.0, "formation_energy_with_spin_orbit_eV_per_atom": -0.474, "band_gap_with_spin_orbit_eV": 0.0, "states_at_fermi_level_with_spin_orbit_per_eV_per_atom": 0.19, "dimensions_of_bonding": 3, "is_polar": false, "nearest_neighbours_Å": {"Ir–O": 1.93, "Pd–O": 1.99, "Ag–O": 2.15}, "neighbours": {"Ag1": "6 O (4 at 2.51 and 2 at 2.59 Å)", "Ag2": "4 O (2 at 2.15 and 2 at 2.68 Å, the nearest two 180° apart), 2 Ag at 3.03 Å and 2 Pd at 3.08 Å [2 more O at 3.12 Å]", "Pd1": "6 O at 2.03 Å [PdO₆ octahedron, angles 81 to 99°]", "Pd2": "4 O (2 at 1.99 and 2 at 2.01 Å), 2 Pd at 3.03 Å and 2 Ag at 3.08 Å [PdO₄ square, angles 79 to 101°]", "Ir": "6 O (2 at 1.93 and 4 at 1.99 Å) [IrO₆ octahedron, angles 83 to 97°]", "O1": "1 Ir at 1.93 Å, 2 Pd at 1.99 Å and 1 Ag at 2.59 Å", "O2": "3 Pd (2 at 2.01 and 1 at 2.03 Å) and 2 Ag at 2.68 Å", "O3": "1 Ir at 1.99 Å, 1 Pd at 2.03 Å and 2 Ag at 2.15 and 2.51 Å"}, "shortest_distances_of_other_pairs_Å": {"Pd–Ir": 3.03, "Ag–Ir": 3.08}, "lowest_mixture_of_other_formulas": [{"formula": "AgPdO2", "space_group": "P2/m", "share_of_atoms": 0.8, "formation_energy_eV_per_atom": -0.437, "structure_is_from": "the Materials Project"}, {"formula": "IrO2", "space_group": "P4_2/mnm", "share_of_atoms": 0.2, "formation_energy_eV_per_atom": -0.949, "structure_is_from": "the Materials Project"}], "energy_above_that_mixture_meV_per_atom": 76}, "structure": {"cell": {"a": 12.416, "b": 6.068, "c": 6.153, "beta": 117.35}, "sites": [["Ag", "2a", 0, 0, 0], ["Ag", "4f", 0.25, 0.25, 0.5], ["Pd", "2d", 0, 0.5, 0.5], ["Pd", "4e", 0.25, 0.25, 0], ["Ir", "2c", 0, 0, 0.5], ["O", "4i", 0.1466, 0, 0.8069], ["O", "4i", 0.3251, 0, 0.237], ["O", "8j", 0.0561, 0.2459, 0.3638]], "relaxed_in": "r²SCAN", "before_relaxation": {"source": "a calculated one from the Alexandria database", "space_group": "C2/m", "cell": {"a": 12.625, "b": 6.158, "c": 6.314, "beta": 118.22}, "sites": [["Ag", "2a", 0, 0, 0], ["Ag", "4f", 0.25, 0.25, 0.5], ["Pd", "2d", 0, 0.5, 0.5], ["Pd", "4e", 0.25, 0.25, 0], ["Ir", "2c", 0, 0, 0.5], ["O", "4i", 0.1466, 0, 0.8061], ["O", "4i", 0.3235, 0, 0.2357], ["O", "8j", 0.0567, 0.2441, 0.3662]]}}, "notes_on_the_results": {"notes": ["The values with spin–orbit coupling rest on a further run, with no atom moved and the spins started along c. All the others leave it out. In our tests on six compounds, our DFT code and VASP differed by 0.01 eV per atom on average in the coupling's effect on the formation energy. The states vary steeply with energy near the Fermi level, so their average can be far from the density at that level itself.", "Through its 6 O, Ag1 shares faces with 2 Ir, and corners with 4 Ag (Ag–O–Ag 99°) and 8 Pd. Through its 4 O, Ag2 shares edges with 2 Pd, and corners with 4 Ag (Ag–O–Ag 69 to 99°), 4 Pd and 2 Ir. Through its 6 O, Pd1 shares edges with 4 Ag and 2 Ir, and corners with 4 Ag and 4 Pd (Pd–O–Pd 123°). Through its 4 O, Pd2 shares edges with 2 Pd, and corners with 6 Ag, 2 Pd (Pd–O–Pd 123°) and 2 Ir. Through its 6 O, Ir shares faces with 2 Ag, edges with 2 Pd, and corners with 4 Ag and 4 Pd.", "In its magnetic order, a distortion strains the crystal by up to 0.2%, which is averaged out in the structure that is given.", "With spin–orbit coupling any gap is at most 0.02 eV.", "The run with the coupling was started afresh, and also from larger moments. The starts ended within 0.1 meV per atom of each other, and the first is given. The spins' common axis was held where it started, and another may be lower in energy.", "With spin–orbit coupling, Ir's spin density can point many ways within each atom, and r²SCAN has no unique form for that. The run with it takes the locally collinear form, which follows the spin's direction at each point. The gap and Ir's spin can depend strongly on that choice, and on the code. The projected form, which is our DFT code's default and takes only the spin along one axis, tends to give narrower gaps, and the multicollinear form wider ones. None is known to be the most accurate. We haven't tested this form's energies or densities of states against another code."]}, "run_times": {"relaxation_and_ground_state": ["The learned potential PET-MAD, first guess at the structure, which DFT may not use (15 atoms): 10 s on 4 vCPUs (AMD EPYC).", "Our DFT code, r²SCAN single point, 2 runs (15 atoms): 9 s (128 k-points, light settings) and 12 s (50 k-points, spin-polarised) on 4 vCPUs (AMD EPYC).", "Our DFT code, r²SCAN single point, 18 runs (spin-polarised): from 6 s (15 atoms, 128 k-points, light settings) to 2.6 min (30 atoms, 216 k-points) on 16 vCPUs, summing to 6.4 min.", "Our DFT code, r²SCAN relaxation, 2 runs (spin-polarised): 17 s (15 atoms, 200 k-points, 6 steps) and 4.9 min (30 atoms, 216 k-points, 7 steps) on 16 vCPUs.", "Our DFT code, r²SCAN single point with band energies (30 atoms, 216 k-points, bands at 260 k-points, spin-polarised): 1.8 min on 16 vCPUs (AMD EPYC).", "Our DFT code, r²SCAN single point (30 atoms, 48 k-points, with the density of states on a finer mesh, spin-polarised): 4.0 min on 16 vCPUs (Intel Xeon).", "Our DFT code, r²SCAN+SOC single point, 2 runs (30 atoms, 48 k-points, with the density of states on a finer mesh): 23 to 59 min each on 16 vCPUs (Intel Xeon).", "Our DFT code, r²SCAN+SOC single point with band energies (30 atoms, 48 k-points, bands at 15 k-points, with a search for the band edges over many further k-points): 6.9 min on 16 vCPUs (Intel Xeon).", "Together these used 28 vCPU-hours."]}}